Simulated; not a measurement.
{"formula": "AgBi3Te5", "space_group": "C2/m", "property": "effective masses", "method": {"name": "r²SCAN+rVV10 without spin–orbit coupling or phonons, as the bare bands' conductivity masses, averaged over each edge's carriers at 300 K", "program": "The DFT code and BoltzTraP2 26.3.1", "known_error": "In our tests on two lead chalcogenides, of whose gaps spin–orbit coupling takes much, masses without it were about four times the measured ones or more."}, "notes": ["A carrier's mass is the harmonic mean over directions.", "The distance to the next band is the least at one k-point, among the states within 0.1 eV of the edge.", "Coordinates of k are in the reciprocal axes of the conventional cell.", "The remaining notes are on the crystal's structure and ground state.", "The ground state's band edges weren't searched for again with spin–orbit coupling, so its gap with that may be too wide. The ground state's two gaps alone don't show whether spin–orbit coupling has inverted the bands.", "r²SCAN+rVV10 puts Cu's and Ag's filled d levels too high, so such a compound's gap is typically 0.6 to 1.1 eV too narrow, and can close.", "With spin–orbit coupling a gap in r²SCAN+rVV10 is usually too narrow, unless the bands are inverted, so it needn't be nearer the real one than the gap without."], "caution": "Some of these results are doubtful; see the notes after them.", "values": {"electron_mass_mₑ": 0.29, "electron_masses_by_direction_mₑ": {"along b": 0.18, "normal to the bc plane": 0.38, "along c": 0.47}, "electron_density_of_states_mass_mₑ": 0.81, "effective_density_of_conduction_states_at_300_K_per_cm3": 1.8e+19, "conduction_bottom_at": "zone-boundary point k = (1, 0, −0.5)", "distance_to_the_next_conduction_band_eV": 0.1, "hole_mass_mₑ": 0.27, "hole_masses_by_direction_mₑ": {"along b": 0.16, "at 20° from [101]": 0.29, "at 7° from [10−1]": 0.66}, "hole_density_of_states_mass_mₑ": 0.31, "effective_density_of_valence_states_at_300_K_per_cm3": 4.4e+18, "valence_top_at": "zone-boundary point k = (1, 0, 0)", "distance_to_the_next_valence_band_eV": 0.36}, "structure": {"cell": {"a": 14.661, "b": 4.412, "c": 18.42, "beta": 94.15}, "sites": [["Ag", "2a", 0, 0, 0], ["Ag", "2d", 0, 0.5, 0.5], ["Bi", "4i", 0.0295, 0, 0.2862], ["Bi", "4i", 0.2424, 0, 0.6069], ["Bi", "4i", 0.2809, 0, 0.1058], ["Te", "4i", 0.0707, 0, 0.8623], ["Te", "4i", 0.1328, 0, 0.4476], ["Te", "4i", 0.3369, 0, 0.7592], ["Te", "4i", 0.357, 0, 0.9627], ["Te", "4i", 0.4084, 0, 0.3596]], "relaxed_in": "r²SCAN+rVV10", "starting_structure": "a guess, made by putting other elements into another crystal's structure, and relaxing or resizing it with learned potentials"}, "ground_state": {"method": "r²SCAN+rVV10", "program": "dft", "energy_above_hull_meV_per_atom": 25, "magnetic_order": "none"}, "notes_on_the_results": {"notes": ["Spin–orbit coupling, which is left out, takes much of HSE06's gap, so the real masses may be far from these, and even several times lighter.", "With spin–orbit coupling HSE06 leaves little or no gap, so the real crystal may be a semimetal without these band edges."]}, "run_times": {"this_property": ["r²SCAN+rVV10 single point with band energies, 7 runs (18 atoms, 48 k-points): from 6 s (bands at 1 k-point) to 83 s (bands at 320 k-points) on 16 vCPUs, summing to 4.1 min.", "BoltzTraP2, band interpolation and Boltzmann transport (18 atoms, 8 bands, 732 irreducible k-points): 39 s on 4 vCPUs (AMD EPYC).", "Together these used 68 vCPU-minutes."]}}